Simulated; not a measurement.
{"formula": "ScNb3(PO4)6", "space_group": "R3", "property": "electric field gradients and quadrupole couplings", "method": {"name": "r²SCAN", "program": "dft", "known_error": "In our tests on 74 crystals, 83 quadrupole couplings of various elements lay typically 10% from the measured ones, and within 25% four times in five, though small ones can be far off."}, "notes": ["The gradients are for atoms at rest. Vzz is the tensor's principal value of largest size. A coupling is the size of eQVzz/h, for the isotope's tabulated quadrupole moment Q (Stone, IAEA, INDC(NDS)-0833, 2021). A site's number counts its element's sites in the structure's order.", "The remaining notes are on the crystal's structure and ground state.", "In a wide-gap oxide of Ti, V, Nb, Ta, Mo or W, the gap in r²SCAN is typically 0 to 15% below the measured edge of absorption, by our tests."], "values": {"sites": {"Sc": {"Vzz_1e21_V_per_m2": 0.77, "asymmetry": 0.0, "isotope": "45Sc", "quadrupole_coupling_size_MHz": 4.12, "highest_NQR_line_MHz": 0.882}, "Nb1": {"Vzz_1e21_V_per_m2": 0.47, "asymmetry": 0.0, "Vzz_axis": "along c", "isotope": "93Nb", "quadrupole_coupling_size_MHz": 3.62, "highest_NQR_line_MHz": 0.603}, "Nb2": {"Vzz_1e21_V_per_m2": 2.63, "asymmetry": 0.0, "Vzz_axis": "along c", "isotope": "93Nb", "quadrupole_coupling_size_MHz": 20.3, "highest_NQR_line_MHz": 3.39}, "Nb3": {"Vzz_1e21_V_per_m2": 1.77, "asymmetry": 0.0, "Vzz_axis": "along c", "isotope": "93Nb", "quadrupole_coupling_size_MHz": 13.7, "highest_NQR_line_MHz": 2.28}, "P1": {"Vzz_1e21_V_per_m2": -3.27, "asymmetry": 0.28}, "P2": {"Vzz_1e21_V_per_m2": -3.42, "asymmetry": 0.25}, "O1": {"Vzz_1e21_V_per_m2": 9.3, "asymmetry": 0.08, "isotope": "17O", "quadrupole_coupling_size_MHz": 5.76, "highest_NQR_line_MHz": 1.73}, "O2": {"Vzz_1e21_V_per_m2": 8.65, "asymmetry": 0.04, "isotope": "17O", "quadrupole_coupling_size_MHz": 5.35, "highest_NQR_line_MHz": 1.61}, "O3": {"Vzz_1e21_V_per_m2": 9.43, "asymmetry": 0.05, "isotope": "17O", "quadrupole_coupling_size_MHz": 5.84, "highest_NQR_line_MHz": 1.75}, "O4": {"Vzz_1e21_V_per_m2": 9.34, "asymmetry": 0.05, "isotope": "17O", "quadrupole_coupling_size_MHz": 5.78, "highest_NQR_line_MHz": 1.73}, "O5": {"Vzz_1e21_V_per_m2": 9.69, "asymmetry": 0.11, "isotope": "17O", "quadrupole_coupling_size_MHz": 6.0, "highest_NQR_line_MHz": 1.8}, "O6": {"Vzz_1e21_V_per_m2": 9.83, "asymmetry": 0.02, "isotope": "17O", "quadrupole_coupling_size_MHz": 6.08, "highest_NQR_line_MHz": 1.83}, "O7": {"Vzz_1e21_V_per_m2": 8.69, "asymmetry": 0.02, "isotope": "17O", "quadrupole_coupling_size_MHz": 5.38, "highest_NQR_line_MHz": 1.61}, "O8": {"Vzz_1e21_V_per_m2": 9.81, "asymmetry": 0.09, "isotope": "17O", "quadrupole_coupling_size_MHz": 6.07, "highest_NQR_line_MHz": 1.82}}}, "structure": {"cell": {"a": 8.711, "c": 22.329}, "sites": [["Sc", "3a", 0, 0, 0.001], ["Nb", "3a", 0, 0, 0.2197], ["Nb", "3a", 0, 0, 0.5017], ["Nb", "3a", 0, 0, 0.7189], ["P", "9b", 0.0516, 0.3858, 0.7764], ["P", "9b", 0.0561, 0.6724, 0.2777], ["O", "9b", 0.0254, 0.8317, 0.2695], ["O", "9b", 0.0503, 0.2128, 0.0566], ["O", "9b", 0.0478, 0.2071, 0.7667], ["O", "9b", 0.1462, 0.4761, 0.1217], ["O", "9b", 0.1539, 0.668, 0.2211], ["O", "9b", 0.161, 0.4708, 0.8335], ["O", "9b", 0.1642, 0.7167, 0.6179], ["O", "9b", 0.1806, 0.7161, 0.3321]], "relaxed_in": "r²SCAN", "starting_structure": "a guess, made by putting other elements into another crystal's structure, and relaxing or resizing it with learned potentials"}, "ground_state": {"method": "r²SCAN", "program": "dft", "energy_above_hull_meV_per_atom": 0, "magnetic_order": "none"}, "notes_on_the_results": {"notes": ["By Löwdin's projections, Nb1's d orbitals hold 2.88 electrons, and dxy + dx²−y² − (dxz + dyz)/2 − dz² is +0.03, with z along the axis of Vzz; Nb2's d orbitals hold 2.89 electrons, and dxy + dx²−y² − (dxz + dyz)/2 − dz² is +0.02, with z along the axis of Vzz; Nb3's d orbitals hold 2.88 electrons, and dxy + dx²−y² − (dxz + dyz)/2 − dz² is +0.01, with z along the axis of Vzz. These counts move charge from anions to cations, so they compare only between sites with like neighbours, and to about 0.03 electron. A positive imbalance makes Vzz more positive, but uneven p orbitals, which aren't counted, often outweigh it."]}, "run_times": {"this_property": ["r²SCAN single point with electric field gradients (34 atoms, 98 k-points): 20 s on 16 vCPUs (AMD EPYC).", "r²SCAN single point (34 atoms, 98 k-points): 27 s on 16 vCPUs (AMD EPYC).", "Together these used 13 vCPU-minutes."]}}